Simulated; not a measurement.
{"formula": "TiIrBi", "space_group": "F-43m", "property": "Mössbauer parameters", "of": {"nucleus": "193Ir"}, "method": {"name": "r²SCAN", "program": "dft", "known_error": "In our tests its isomer shifts missed 7 measured ones by 0.12 mm/s on average, of a range of 2.5, but none was in an alloy."}, "notes": ["The parameters are for atoms at rest. They are calculated with harder PAW data than usual. Velocities are for the γ ray of 73 keV.", "The isomer shift is against Ir metal, from the density at the nucleus by a straight line that is fitted to the measured shifts of 7 sites. So few sites make the known error itself unsure, and five of them are complex ions, which we calculated in salts of our own choice.", "The values leave out spin–orbit coupling."], "caution": "The crystal's structure or ground state is in some doubt; see the notes after the results.", "structure": {"cell": {"a": 6.267}, "sites": [["Ti", "4a", 0, 0, 0], ["Ir", "4c", 0.25, 0.25, 0.25], ["Bi", "4b", 0.5, 0.5, 0.5]], "relaxed_in": "r²SCAN", "starting_structure": "a calculated one from the Alexandria database"}, "values": {"sites": {"Ir": {"isomer_shift_mm_per_s": 0.4, "quadrupole_splitting_mm_per_s": 0}}}, "ground_state": {"method": "r²SCAN", "program": "dft", "energy_above_hull_meV_per_atom": 77, "magnetic_order": "none"}, "notes_on_the_results": {"notes": ["By Löwdin's projections, Ir's d orbitals hold 8.20 electrons. These counts move charge from anions to cations, so they compare only between sites with like neighbours, and to about 0.03 electron.", "The remaining notes are on the crystal's structure and ground state.", "Spin–orbit coupling narrows the gap in r²SCAN little, if at all. In our tests on such compounds of Pb, Bi or Po, that gap was typically 20 to 30% narrower than HSE06's, which may itself be too wide."]}, "run_times": {"this_property": ["r²SCAN single point with electric field gradients (3 atoms, 9×9×9 k-mesh, 800 eV cutoff): 9 s on 4 vCPUs (AMD EPYC).", "r²SCAN single point (3 atoms, 9×9×9 k-mesh): 5 s on 4 vCPUs (AMD EPYC).", "Together these used 56 vCPU-seconds."]}}